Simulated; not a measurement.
{"formula": "KTaO3", "space_group": "Pm-3m", "property": "relaxed structure and ground state", "method": {"name": "r²SCAN", "program": "VASP 6.6.1", "in_general": "The crystal is relaxed with density functional theory in VASP, a plane-wave PAW code, using r²SCAN, a meta-GGA functional, with spin. DFT starts from a learned potential's guess (PET-MAD or PET-OMat) where that lies near the starting structure, and from the starting structure too where the guess goes far. A few collinear magnetic orders are tried wherever a moment survives, and the relaxation keeps the starting symmetry unless such an order lowers it. All this is at 0 K, for perfectly ordered crystals, without zero-point energy, spin–orbit coupling, a Hubbard U or long-range dispersion forces. VASP gives the energies, forces and stresses, and our own optimiser moves the atoms and the cell, with the stress corrected for the finite cutoff."}, "values": {"volume_Å3_per_atom": 12.71, "density_g_per_cm3": 7.01, "formation_energy_eV_per_atom": -2.937, "cohesive_energy_eV_per_atom": 6.37, "band_gap_eV": 2.62, "least_direct_gap_eV": 3.27, "magnetic_order": "none"}, "structure": {"cell": {"a": 3.99}, "sites": [["K", "1a", 0, 0, 0], ["Ta", "1b", 0.5, 0.5, 0.5], ["O", "3c", 0, 0.5, 0.5]], "relaxed_in": "r²SCAN", "starting_structure": "a measured one from the Crystallography Open Database", "before_relaxation": {"space_group": "Pm-3m", "cell": {"a": 3.988}, "sites": [["K", "1a", 0, 0, 0], ["Ta", "1b", 0.5, 0.5, 0.5], ["O", "3c", 0, 0.5, 0.5]]}}, "measured": ["Measured at 298 K: a = 3.988 Å (Zhurova et al., Acta Crystallographica B, 2000; COD 2102087). The relaxed volume is 0.1% larger."], "notes_on_the_results": {"notes": ["Relaxed KTaO₃: space group Pm-3m, 5 atoms in the primitive cell, 12.71 Å³ per atom, 7.01 g/cm³", "Neighbours: K has 12 O at 2.82 Å [KO₁₂ cuboctahedron]. Ta has 6 O at 2.00 Å [TaO₆ octahedron]. O has 2 Ta at 2.00 Å (180° apart) and 4 K at 2.82 Å. The shortest K–Ta distance is 3.46 Å, K–K 3.99 Å and Ta–Ta 3.99 Å.", "Formation energy: −2.937 eV per atom, from bcc K (space group Im-3m), bcc Ta (space group Im-3m) and O₂ molecules.", "Magnetism: no moments survive from a start with parallel spins.", "Band gap (r²SCAN): 2.62 eV, indirect, from R to Γ. The least direct gap is 3.27 eV, at Γ."]}, "run_times": {"this_calculation": ["VASP, r²SCAN single point, 2 runs (5 atoms): 24 s (500 k-points) and 39 s (5×5×5 k-mesh, spin-polarised, light settings) on 4 vCPUs (AMD EPYC).", "The learned potential PET-OMat, finite-difference Hessian to precondition DFT's relaxation (5 atoms): 10 s on 4 vCPUs (AMD EPYC).", "VASP, r²SCAN relaxation (5 atoms, 5×5×5 k-mesh, 2 steps): 52 s on 4 vCPUs (Intel Xeon).", "VASP, r²SCAN single point with band energies (5 atoms, 128 k-points, bands at 49 k-points): 39 s on 4 vCPUs (AMD EPYC).", "Together these used 11 vCPU-minutes."]}}